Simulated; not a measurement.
{"series": "dissociative adsorption, as the site's atoms change (reaction: SiH₃CH₃(g) → SiH₂CH₃* + H*; crystal: Ge; face: (001)-2×1; cover of the other sites: H; site: the two atoms of one dimer)", "what_changes": "the site's atoms", "about": "These values are gathered from the members' own records, and the series may have further members that aren't given here. A pair of members is compared in the methods that have both. The methods disagree on it if two put it in opposite orders, each by more than any stated margin, and it's otherwise too close to tell if one is within that margin. Signs are counted likewise. A percentage is null where the mean size is within the margin. Agreement between methods doesn't show that they're right.", "quantities": [{"quantity": "the barrier from the lowest earlier minimum on the surface to the saddle, in eV"}, {"quantity": "the largest rise on the whole way from the reactants to the products, any desorption included, in eV"}, {"quantity": "the saddle's energy from the gas, in eV"}, {"quantity": "the adsorption energy, in eV", "methods_and_checks": ["Plane-wave PAW DFT on slabs in the DFT code, with no zero-point terms. A learned potential proposed the structures, r²SCAN+rVV10 converged them, and any other method is a single point on those. This sort of step missed our check against measurements. Against 3 measured activation energies of hydrides' and HCl's sticking on Si(001) and Ge(001), with zero-point terms added and the lowest of our mechanisms for each, r²SCAN+rVV10 was off by 0.33 eV on average (98% of their mean size), and too low in each. On the same structures the error was 0.26 eV (77%) in HSE06-D3(BJ), 0.21 eV (62%) in rev-vdW-DF2, 0.19 eV (57%) in RPBE. An apparent activation energy of sticking is only a rough measure of the saddle's energy from the gas. RPBE has no dispersion term, so can put a state that dispersion binds, as it does a large adsorbed molecule, far too high. The methods' agreement is therefore also counted without it. A value “on a cluster” is a hybrid's on the slab, corrected to the named method on a cluster that is cut from it, and so isn't independent of that hybrid's."], "members": [{"member": "at the two atoms of one dimer (bare Ge and bare Ge)", "r²SCAN+rVV10": -0.49, "HSE06-D3(BJ)": -0.6, "rev-vdW-DF2": -0.44, "RPBE": 0.17, "ωB97M-V on a cluster": -0.57}, {"member": "at the two atoms of one dimer (bare Ge and bare Sn)", "r²SCAN+rVV10": -0.51, "HSE06-D3(BJ)": -0.62, "rev-vdW-DF2": -0.42, "RPBE": 0.23, "ωB97M-V on a cluster": -0.58}], "agreement": {"margin": 0.03, "all methods but RPBE and ωB97M-V on a cluster": {"on_each_member's_sign": {"agree": 2, "disagree": 0}, "on_each_pair's_order": {"agree": 0, "disagree": 0, "too_close_to_tell": 1}}, "all methods": {"on_each_member's_sign": {"agree": 0, "disagree": 2}, "on_each_pair's_order": {"agree": 0, "disagree": 0, "too_close_to_tell": 1}}, "HSE06-D3(BJ) against r²SCAN+rVV10": {"on_each_member's_sign": {"agree": 2, "disagree": 0}, "on_each_pair's_order": {"agree": 0, "disagree": 0, "too_close_to_tell": 1}, "mean_difference": -0.11, "mean_absolute_difference_as_percent_of_the_mean_size": 22.0, "mean_absolute_difference_in_changes_between_members_as_percent_of_their_mean_size": null}, "rev-vdW-DF2 against r²SCAN+rVV10": {"on_each_member's_sign": {"agree": 2, "disagree": 0}, "on_each_pair's_order": {"agree": 0, "disagree": 0, "too_close_to_tell": 1}, "mean_difference": 0.07, "mean_absolute_difference_as_percent_of_the_mean_size": 14.0, "mean_absolute_difference_in_changes_between_members_as_percent_of_their_mean_size": null}, "RPBE against r²SCAN+rVV10": {"on_each_member's_sign": {"agree": 0, "disagree": 2}, "on_each_pair's_order": {"agree": 0, "disagree": 0, "too_close_to_tell": 1}, "mean_difference": 0.7, "mean_absolute_difference_as_percent_of_the_mean_size": 140.0, "mean_absolute_difference_in_changes_between_members_as_percent_of_their_mean_size": null}, "ωB97M-V on a cluster against r²SCAN+rVV10": {"on_each_member's_sign": {"agree": 2, "disagree": 0}, "on_each_pair's_order": {"agree": 0, "disagree": 0, "too_close_to_tell": 1}, "mean_difference": -0.075, "mean_absolute_difference_as_percent_of_the_mean_size": 15.0, "mean_absolute_difference_in_changes_between_members_as_percent_of_their_mean_size": null}}}, {"quantity": "the reaction energy, in eV", "methods_and_checks": ["Plane-wave PAW DFT on slabs in the DFT code, with no zero-point terms. A learned potential proposed the structures, r²SCAN+rVV10 converged them, and any other method is a single point on those. This sort of step missed our check against measurements. Against 3 measured activation energies of hydrides' and HCl's sticking on Si(001) and Ge(001), with zero-point terms added and the lowest of our mechanisms for each, r²SCAN+rVV10 was off by 0.33 eV on average (98% of their mean size), and too low in each. On the same structures the error was 0.26 eV (77%) in HSE06-D3(BJ), 0.21 eV (62%) in rev-vdW-DF2, 0.19 eV (57%) in RPBE. An apparent activation energy of sticking is only a rough measure of the saddle's energy from the gas. RPBE has no dispersion term, so can put a state that dispersion binds, as it does a large adsorbed molecule, far too high. The methods' agreement is therefore also counted without it. A value “on a cluster” is a hybrid's on the slab, corrected to the named method on a cluster that is cut from it, and so isn't independent of that hybrid's."], "members": [{"member": "at the two atoms of one dimer (bare Ge and bare Ge)", "r²SCAN+rVV10": -1.74, "HSE06-D3(BJ)": -1.85, "rev-vdW-DF2": -1.35, "RPBE": -0.93, "ωB97M-V on a cluster": -1.82}, {"member": "at the two atoms of one dimer (bare Ge and bare Sn)", "r²SCAN+rVV10": -1.4, "HSE06-D3(BJ)": -1.53, "rev-vdW-DF2": -1.01, "RPBE": -0.51, "ωB97M-V on a cluster": -1.53}], "agreement": {"margin": 0.03, "all methods but RPBE and ωB97M-V on a cluster": {"on_each_member's_sign": {"agree": 2, "disagree": 0}, "on_each_pair's_order": {"agree": 1, "disagree": 0}}, "all methods": {"on_each_member's_sign": {"agree": 2, "disagree": 0}, "on_each_pair's_order": {"agree": 1, "disagree": 0}}, "HSE06-D3(BJ) against r²SCAN+rVV10": {"on_each_member's_sign": {"agree": 2, "disagree": 0}, "on_each_pair's_order": {"agree": 1, "disagree": 0}, "mean_difference": -0.12, "mean_absolute_difference_as_percent_of_the_mean_size": 7.6, "mean_absolute_difference_in_changes_between_members_as_percent_of_their_mean_size": 5.9}, "rev-vdW-DF2 against r²SCAN+rVV10": {"on_each_member's_sign": {"agree": 2, "disagree": 0}, "on_each_pair's_order": {"agree": 1, "disagree": 0}, "mean_difference": 0.39, "mean_absolute_difference_as_percent_of_the_mean_size": 24.8, "mean_absolute_difference_in_changes_between_members_as_percent_of_their_mean_size": 0.0}, "RPBE against r²SCAN+rVV10": {"on_each_member's_sign": {"agree": 2, "disagree": 0}, "on_each_pair's_order": {"agree": 1, "disagree": 0}, "mean_difference": 0.85, "mean_absolute_difference_as_percent_of_the_mean_size": 54.1, "mean_absolute_difference_in_changes_between_members_as_percent_of_their_mean_size": 23.5}, "ωB97M-V on a cluster against r²SCAN+rVV10": {"on_each_member's_sign": {"agree": 2, "disagree": 0}, "on_each_pair's_order": {"agree": 1, "disagree": 0}, "mean_difference": -0.105, "mean_absolute_difference_as_percent_of_the_mean_size": 6.7, "mean_absolute_difference_in_changes_between_members_as_percent_of_their_mean_size": 14.7}}}]}